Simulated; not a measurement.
{"formula": "BiIn3Br6", "space_group": "P2_1/c", "property": "Bader charges", "method": {"name": "r²SCAN+rVV10, with Bader's analysis of the density", "program": "our DFT code", "known_error": "In our tests on over 100 crystals, our DFT code's and VASP's mean charges of an element differed by 0.01 e in the median, and by about 0.3 e at most, in perchlorates, where our DFT code's match a calculation with all the electrons."}, "notes": ["A Bader charge is not an oxidation state: in a salt it's usually smaller, and in an alloy it also counts how the atoms share the space.", "Our own script averages the atoms' charges, and gives any maximum of the density on a bond between two like atoms of a non-metal or metalloid to those atoms.", "The values leave out spin–orbit coupling.", "The remaining notes are on the crystal's structure and ground state.", "Without spin–orbit coupling, the gap in r²SCAN+rVV10 of a compound of Pb, Bi or Po can be far wider than the real one, as it is in PbTe and Bi₂Te₃.", "With spin–orbit coupling a gap in r²SCAN+rVV10 is usually too narrow, so it needn't be nearer the real one than the gap without."], "values": {"mean_charges_e": {"Bi": 1.5, "In": 0.75, "Br": -0.63}, "mean_basin_volumes_Å3": {"Bi": 22.0, "In": 30.4, "Br": 38.0}}, "structure": {"cell": {"a": 7.204, "b": 8.687, "c": 12.584, "beta": 119.88}, "sites": [["Bi", "2a", 0, 0, 0], ["In", "2d", 0.5, 0, 0.5], ["In", "4e", 0.3077, 0.0919, 0.7554], ["Br", "4e", 0.083, 0.0662, 0.243], ["Br", "4e", 0.2147, 0.7087, 0.0743], ["Br", "4e", 0.3835, 0.1605, 0.0487]], "relaxed_in": "r²SCAN+rVV10", "starting_structure": "a calculated one from the Alexandria database"}, "ground_state": {"method": "r²SCAN+rVV10", "program": "our DFT code", "energy_above_hull_meV_per_atom": 72, "magnetic_order": "none"}, "run_times": {"this_property": ["Our DFT code, r²SCAN+rVV10 single point with Bader charges (20 atoms, 60 k-points): 19 s on 16 vCPUs (Intel Xeon)."]}}